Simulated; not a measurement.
{"formula": "Zn2SnSiP4", "space_group": "I-4", "property": "large polarons", "method": {"name": "r²SCAN, by Fröhlich's model and Feynman's solution of it, from the band masses, the Born charges and the vibrations at Γ", "program": "dft", "known_error": "In our tests on six simple semiconductors and halides, the electrons' coupling lay within 20% of the value that follows from measurements in five (listed by Devreese, arXiv:cond-mat/0004497) and was half of it in CuCl (whose measured phonon we took from memory), and holes, edges of d or f bands and compounds of Pb, Bi or Po weren't tested."}, "notes": ["Spin–orbit coupling is left out. Where an edge is made of the levels of Sn, other than s levels, it can change that carrier's mass severalfold, and the other values change with the mass.", "Masses are in electron masses, at the polar phonons' energy from each band edge, and α is the Fröhlich coupling. The model leaves out short-range forces, which can trap a carrier whatever its α.", "Here k is in the reciprocal vectors of the cell that is given.", "The remaining notes are on the crystal's structure and ground state.", "The gap in r²SCAN is typically 20 to 30% too narrow, by our tests."], "caution": "Some of these results are doubtful; see the notes after them.", "values": {"electron_frohlich_coupling": 0.207, "electron_polaron_binding_meV": 9.1, "electron_polaron_mass_m_e": 0.47, "hole_frohlich_coupling": 0.215, "hole_polaron_binding_meV": 9.4, "hole_polaron_mass_m_e": 0.45, "mean_longitudinal_polar_phonon_meV": 44}, "structure": {"cell": {"a": 5.512, "c": 10.9}, "sites": [["Zn", "2a", 0, 0, 0], ["Zn", "2c", 0, 0.5, 0.25], ["Sn", "2b", 0, 0, 0.5], ["Si", "2d", 0, 0.5, 0.75], ["P", "8g", 0.2284, 0.2482, 0.8667]], "relaxed_in": "r²SCAN", "starting_structure": "a calculated one from the Open Quantum Materials Database"}, "ground_state": {"method": "r²SCAN", "program": "dft", "energy_above_hull_meV_per_atom": 9, "magnetic_order": "none"}, "notes_on_the_results": {"notes": ["ε∞ is 9.99 and ε₀ is 12.1, and 1/ε∞ − 1/ε₀, as a mean over directions, is 0.0176. The longitudinal polar modes that screen most lie between 28 and 59 meV.", "Electrons, at the zone-boundary point k = (0, 0, 1): the conductivity mass is 0.46, and α uses ⟨√m⟩² = 0.43. Summed over the polar modes, α is 0.21, and with a mean phonon of 44 meV the length √(ħ/2mω) is 14.2 Å. The polaron is bound by 9.1 meV, and its mass is 0.47.", "Holes, at Γ: the conductivity mass is 0.43, and α uses ⟨√m⟩² = 0.47, over 2 bands. Summed over the polar modes, α is 0.21, and with a mean phonon of 44 meV the length √(ħ/2mω) is 13.7 Å. The polaron is bound by 9.4 meV, and its mass is 0.45. With the band's anisotropy, the coupling adds to the polaron's mass, to first order, as α = 0.25 would in a round band. By direction and band, the masses run from about 0.11 to 2.8 or more, so one mass stands for them only roughly.", "Each band within 0.12 eV of an edge is calculated out to 0.4 Å⁻¹ from it, and interpolated smoothly between the calculated directions. The conductivity mass is from the carriers' mean squared speed in those bands, by Boltzmann's weights. Their kT is set to two fifths of the phonons' energy, so that a parabolic band's current would be carried at that energy.", "For the coupling and the range of masses, a band is taken as a parabola in each direction, which understates α and the polaron's mass where it flattens further out. Where it doesn't reach the phonons' energy, the parabola is fitted where it comes nearest to that, and is rough. In the coupling, a split-off band counts by its Boltzmann factor at 300 K, or is left out if it's over 0.04 eV away and flat in some direction. A polaron's mass is the conductivity mass times the factor that Feynman's whole solution gives for the ellipsoid that best fits its band.", "With so narrow a calculated gap, ε∞ and a light band's mass can be far off, and the polarons' values with them."]}, "run_times": {"this_property": ["r²SCAN DFPT Γ-point phonons, permittivity and Born charges with their ground state (8 atoms, 5×5×5 k-mesh, further k-points of its own for the field's response): 18 s on 16 vCPUs (AMD EPYC).", "r²SCAN single point with band energies, 4 runs (8 atoms, 4×4×4 k-mesh): from 6 s (bands at 6 k-points) to 31 s (bands at 169 k-points) on 4 vCPUs, summing to 58 s.", "Together these used 8.7 vCPU-minutes."]}}